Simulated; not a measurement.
{"formula": "Ra2YOsO6", "space_group": "Fm-3m", "property": "relaxed structure and formation energy", "method": {"name": "r²SCAN", "program": "dft", "known_error": "On oxides and halides in our tests, it missed measured formation enthalpies by 0.07 eV per atom and volumes by 1% on average."}, "notes": ["A learned potential took the relaxation's first steps, and DFT finished it. No distortion of lower symmetry was looked for, except any that an order of spins or orbitals brings, so the crystal may be unstable against one.", "The values with spin–orbit coupling rest on a further run, with no atom moved and the spins started along c. All the others leave it out.", "The hull is built from a list of measured and predicted phases of these elements, in the same method. Most of those were relaxed by a learned potential and then loosely by DFT, which in a few left the potential's cell as it was.", "In our tests the cohesive energies of 22 transition metals missed by 0.4 eV per atom on average, and a compound carries its elements' errors in proportion.", "The formation energy is relative to bcc Ra, hcp Y (ferromagnetic in r²SCAN, unlike the real metal; the moments lower that metal by about 40 meV per Y atom), hcp Os and O₂ molecules.", "Our list of phases has no other structure of this formula, so none was compared.", "Nearly all the compounds of Ra from which the hull is built are copies of like elements' compounds, so a missing competing phase is likelier than usual.", "Radium has no stable isotope, so this crystal is radioactive.", "Its gap is called direct or indirect in the zone of the magnetic cell, which is twice as large as the crystal's primitive cell and folds its bands.", "The magnetic orders were compared without spin–orbit coupling, which is strong on Os, and can change which is lowest.", "r²SCAN can choose the wrong magnetic order, or give one to a crystal that really has none."], "caution": "Some of these results are doubtful; see the notes after them.", "structure": {"cell": {"a": 8.456}, "sites": [["Ra", "8c", 0.25, 0.25, 0.25], ["Y", "4a", 0, 0, 0], ["Os", "4b", 0.5, 0.5, 0.5], ["O", "24e", 0.266, 0, 0]], "relaxed_in": "r²SCAN", "before_relaxation": {"source": "a guess, made by putting other elements into another crystal's structure, with its cell estimated from like compounds, by learned potentials and a fit to DFT's volumes", "space_group": "Fm-3m", "cell": {"a": 8.462}, "sites": [["Ra", "8c", 0.25, 0.25, 0.25], ["Y", "4a", 0, 0, 0], ["Os", "4b", 0.5, 0.5, 0.5], ["O", "24e", 0.265, 0, 0]]}}, "values": {"formation_energy_eV_per_atom": -2.705, "energy_above_hull_meV_per_atom": 0, "cohesive_energy_eV_per_atom": 5.93, "band_gap_eV": 0.78, "gap_is_direct": false, "least_direct_gap_eV": 0.98, "density_g_per_cm3": 9.09, "volume_Å3_per_atom": 15.11, "magnetic_order": "antiferromagnetic", "kind_of_order_is_decided_in_this_method": true, "net_moment_μB_per_formula_unit": 0.0, "formation_energy_with_spin_orbit_eV_per_atom": -2.704, "band_gap_with_spin_orbit_eV": 0.8, "dimensions_of_bonding": 3, "is_polar": false, "nearest_neighbours_Å": {"Os–O": 1.98, "Y–O": 2.25, "Ra–O": 2.99}, "neighbours": {"Ra": "12 O at 2.99 Å [RaO₁₂ cuboctahedron]", "Y": "6 O at 2.25 Å [YO₆ octahedron]", "Os": "6 O at 1.98 Å [OsO₆ octahedron]", "O": "1 Os at 1.98 Å, 1 Y at 2.25 Å and 4 Ra at 2.99 Å"}, "shortest_distances_of_other_pairs_Å": {"Ra–Y": 3.66, "Ra–Os": 3.66}, "lowest_mixture_of_other_formulas": [{"formula": "Ra11Os4O24", "space_group": "I4_1/a", "share_of_atoms": 0.65, "formation_energy_eV_per_atom": -2.256, "structure_is_by_analogy": true}, {"formula": "Y2O3", "space_group": "Ia-3", "share_of_atoms": 0.25, "formation_energy_eV_per_atom": -3.871, "structure_is_from": "the Materials Project"}, {"formula": "Ra3Os2O9", "space_group": "R-3m", "share_of_atoms": 0.078, "formation_energy_eV_per_atom": -2.051, "structure_is_by_analogy": true}, {"formula": "Os", "share_of_atoms": 0.022}], "energy_above_that_mixture_meV_per_atom": -111}, "notes_on_the_results": {"notes": ["Through its 12 O, Ra shares faces with 6 Ra, 4 Y and 4 Os, and corners with 12 Ra. Through its 6 O, Y shares faces with 8 Ra, and corners with 6 Os. Through its 6 O, Os shares faces with 8 Ra, and corners with 6 Y.", "The relaxed crystal is itself among the listed phases, one built by analogy with a form of Ba₂YOsO₆.", "Without a U, the gap in r²SCAN of a compound with moments on an open d shell can be several times too narrow."]}, "run_times": {"relaxation_and_ground_state": ["The learned potential PET-MAD, first guess at the structure, which DFT may not use (10 atoms): 11 s on 4 vCPUs (AMD EPYC).", "r²SCAN single point, 10 runs: from 8 s (10 atoms, 5×5×5 k-mesh, light settings) to 55 s (20 atoms, 54 k-points, spin-polarised, light settings) on 4 vCPUs (Intel Xeon), summing to 4.9 min.", "r²SCAN single point (20 atoms, 150 k-points, spin-polarised): 23 s on 16 vCPUs (Intel Xeon).", "r²SCAN relaxation (10 atoms, 5×5×5 k-mesh, spin-polarised, 5 steps): 51 s on 4 vCPUs (Intel Xeon).", "r²SCAN relaxation (20 atoms, 64 k-points, spin-polarised, 4 steps): 34 s on 16 vCPUs (Intel Xeon).", "r²SCAN single point with band energies, 2 runs (20 atoms, 150 k-points, spin-polarised): 26 s (bands at 12 k-points) and 29 s (bands at 68 k-points) on 16 vCPUs (Intel Xeon).", "r²SCAN single point with band energies (20 atoms, 36 k-points, bands at 11 k-points, spin-polarised): 40 s on 4 vCPUs (Intel Xeon).", "r²SCAN+SOC single point with band energies (20 atoms, 36 k-points, bands at 11 k-points): 71 s on 16 vCPUs (AMD EPYC).", "Together these used 75 vCPU-minutes."]}}